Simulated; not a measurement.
{"formula": "Ca(AsF6)2", "space_group": "P-4m2", "property": "piezoelectric response", "method": {"name": "r²SCAN+rVV10, from the Berry phases and stresses of strained cells, the Born charges and the vibrations at Γ, at 0 K, with the response to a field in r²SCAN", "program": "dft", "known_error": "In our tests of r²SCAN on three crystals like wurtzite, d₃₃ was 2 to 20% from the measured one, and a soft crystal's coefficients, or those whose electrons' and atoms' parts largely cancel, can be much further off."}, "notes": ["The remaining notes are on the crystal's structure and ground state.", "The gap of a halide in r²SCAN+rVV10 is typically 25 to 35% too narrow, by our tests."], "values": {"largest_longitudinal_e_C_per_m2": null, "largest_longitudinal_d_pC_per_N": null, "largest_shear_d_pC_per_N": null, "size_of_hydrostatic_d_pC_per_N": null, "largest_longitudinal_g_mV_m_per_N": null, "largest_thickness_coupling_k2_percent": null, "largest_shear_thickness_coupling_k2_percent": null, "largest_clamped_film_e31f_C_per_m2": null, "largest_harvesting_figure_GPa": null, "e_C_per_m2": null, "d_pC_per_N": null}, "structure": {"cell": {"a": 5.281, "c": 7.47}, "sites": [["Ca", "1a", 0, 0, 0], ["As", "2g", 0, 0.5, 0.2522], ["F", "2g", 0, 0.5, 0.0123], ["F", "2g", 0, 0.5, 0.4778], ["F", "8l", 0.2269, 0.2619, 0.2347]], "relaxed_in": "r²SCAN+rVV10", "starting_structure": "a calculated one from the Materials Project"}, "ground_state": {"method": "r²SCAN+rVV10", "program": "dft", "energy_above_hull_meV_per_atom": 42, "magnetic_order": "none"}, "notes_on_the_results": {"notes": ["No reliable coefficients were found. A vibration at Γ is imaginary, at 77i cm⁻¹, so in r²SCAN+rVV10 the crystal would distort, unless zero-point motion or heat holds it. The response to a strain is given only at a minimum. That vibration's kinetic energy is 96% F. Moving the atoms along the vibration at 77i cm⁻¹ would lower the space group to Pm or C2, or further, depending on how its components are combined.", "The remaining notes are on the crystal's structure and ground state.", "The crystal lies 42 meV per atom above another structure of this formula, one built by analogy with a form of MnAs₂F₁₂, in space group I-42d."]}, "run_times": {"this_property": ["r²SCAN+rVV10 finite-difference Γ-point phonons with their ground state (15 atoms, 75 k-points): 53 s on 16 vCPUs (AMD EPYC).", "r²SCAN DFPT permittivity and Born charges with their ground state (15 atoms, 75 k-points, further k-points of its own for the field's response): 9 s on 16 vCPUs (AMD EPYC).", "Together these used 17 vCPU-minutes."]}}